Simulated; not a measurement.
{"formula": "Sc2Sn3", "space_group": "Fdd2", "property": "orbital make-up of the electronic states", "method": {"name": "r²SCAN, with Löwdin's projections of the states", "program": "our DFT code", "known_error": "In our tests on 61 crystals, our DFT code and VASP agreed within 0.05 eV on a centre and 1 point on a share nine times in ten, but another choice of orbitals often changes a share by 10 to 60% of itself, and typically moves a centre by 0.1 eV, or by 0.3 for an early metal's d and 0.7 for a metal's p."}, "notes": ["Our DFT code projects the states on free atoms' orbitals, made orthogonal by Löwdin's method, and our own script averages over energy, so counts and shares are approximate.", "A shell's centre is the mean energy of the middle 80% of its filled states, over all its element's atoms, and its marks are the means around their 10% and 90% points. Its count includes its share of the bonds, so a formally empty shell has one too.", "Energies are from the Fermi level, and states are counted down to −17 eV. A shell may have gaps between its marks, so its centre is a mean and needn't be a level. Weight in a distant band can pull a mark far out, and the centre too.", "Densities of states are of both spins, and are converged to about 5%, except beside narrow peaks and in dips. Those at the Fermi level are averaged over about 0.1 eV, so beside a steep edge they take in its tail.", "The rest of the states lies in shells that aren't named, such as most elements' outer s, or in no orbital, as between the atoms. Most metals' empty p shells aren't projected on, so their neighbours' counts and shares take in part of that weight.", "The d shell of Sc is wide enough to take in part of the neighbours' states, so its weight in the filled states and at the Fermi level can be too high.", "These states are calculated without spin–orbit coupling, which would split Sn 5p."], "structure": {"cell": {"a": 10.454, "b": 14.968, "c": 5.942}, "sites": [["Sc", "16b", 0.0323, 0.1959, 0], ["Sn", "8a", 0, 0, 0.0539], ["Sn", "16b", 0.0552, 0.103, 0.5324]], "relaxed_in": "r²SCAN", "starting_structure": "a calculated one from the Alexandria database"}, "values": {"filled_shells": {"Sc 3d": {"electrons_per_atom": 1.9, "centre_eV": -1.79, "lower_mark_eV": -5.7, "upper_mark_eV": -0.3}, "Sn 5s": {"electrons_per_atom": 1.5, "centre_eV": -7.41, "lower_mark_eV": -10.0, "upper_mark_eV": -2.8}, "Sn 5p": {"electrons_per_atom": 2.8, "centre_eV": -3.06, "lower_mark_eV": -7.4, "upper_mark_eV": -0.8}}, "states_at_the_fermi_level_per_eV_per_atom": 0.51, "mean_states_per_eV_per_atom_in_ranges_from_the_fermi_level": {"−1.5 to 0 eV": 0.54, "−0.3 to 0 eV": 0.44, "0 to 0.3 eV": 0.48, "0 to 1.5 eV": 0.8}, "shares_at_the_fermi_level_percent": {"Sc 3d": 54, "Sn 5p": 35, "Sn 5s": 5, "the rest": 6}, "states_at_the_fermi_level_per_eV_per_atom_of_its_element": {"Sc 3d": 0.68, "Sn 5s": 0.043, "Sn 5p": 0.3}}, "ground_state": {"method": "r²SCAN", "program": "our DFT code", "energy_above_hull_meV_per_atom": 84, "magnetic_order": "none"}, "notes_on_the_results": {"notes": ["Within 1.5 eV of the Fermi level the density of states, per eV and atom and averaged over about 0.1 eV, is highest (1.23) at the upper end of that range. Within 1.5 eV of the Fermi level it is lowest (0.42) at +0.25 eV."]}, "run_times": {"this_property": ["Our DFT code, r²SCAN single point with density of states (10 atoms, 7×7×7 k-mesh, 14×14×14 k-mesh for the density of states): 88 s on 16 vCPUs (AMD EPYC)."]}}